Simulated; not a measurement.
{"formula": "CoRuAlSi", "space_group": "Pmmm", "property": "Bader charges", "method": {"name": "r²SCAN, with Bader's analysis of the density", "program": "our DFT code", "known_error": "In our tests on over 100 crystals, our DFT code's and VASP's mean charges of an element differed by 0.01 e in the median, and by about 0.3 e at most, in perchlorates, where our DFT code's match a calculation with all the electrons."}, "notes": ["A Bader charge is not an oxidation state: in a salt it's usually smaller, and in an alloy it also counts how the atoms share the space.", "Our own script averages the atoms' charges, and gives any maximum of the density on a bond between two like atoms of a non-metal or metalloid to those atoms.", "Electrons between the atoms, as in an electride, count as an atom's unless the density has a maximum there.", "The remaining notes are on the crystal's structure and ground state.", "r²SCAN puts the magnetic metals Cr, Fe and Co too low in energy beside many of their compounds, so one that has been made can seem unstable, most of all where that element is among its competing phases.", "r²SCAN can give a metal moments that are too large, or that the real one lacks, and can choose the wrong order."], "caution": "The crystal's structure or ground state is in some doubt; see the notes after the results.", "values": {"mean_charges_e": {"Co": -0.86, "Ru": -1.78, "Al": 2.21, "Si": 0.43}, "mean_basin_volumes_Å3": {"Co": 13.5, "Ru": 18.5, "Al": 4.2, "Si": 11.0}}, "structure": {"cell": {"a": 2.912, "b": 4.014, "c": 4.034}, "sites": [["Co", "1a", 0, 0, 0], ["Ru", "1g", 0, 0.5, 0.5], ["Al", "1f", 0.5, 0.5, 0], ["Si", "1d", 0.5, 0, 0.5]], "relaxed_in": "r²SCAN", "starting_structure": "a calculated one from the Alexandria database"}, "ground_state": {"method": "r²SCAN", "program": "our DFT code", "energy_above_hull_meV_per_atom": 35, "magnetic_order": "antiferromagnetic", "kind_of_order_is_decided_in_this_method": false}, "notes_on_the_results": {"notes": ["The remaining notes are on the crystal's structure and ground state.", "The magnetic order is undecided, since the lowest states are too close to rank with confidence."]}, "run_times": {"this_property": ["Our DFT code, r²SCAN single point with Bader charges (8 atoms, 2,160 k-points, spin-polarised): 33 s on 16 vCPUs (AMD EPYC)."]}}